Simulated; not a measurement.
{"material": "amorphous B₆₈Y₁₇Si₁₅ oxide", "nominal_atomic_percent": {"B": 26.41, "O": 61.17, "Si": 5.83, "Y": 6.6}, "how_its_cells_were_made": "The learned potential PET-MAD-S 1.6 cooled 6 melts of about 101 atoms (starting temperature 3000 to 3200 K) at 82 to 89 K/ps, with its pressure corrected to DFT's, to 45% of their starting temperature, and then to 300 K in a few ps. VASP, in r²SCAN+rVV10 without spin, then relaxed each glass's atoms and volume at 0 K. Springs kept the hot anions from pairing. So fast a quench leaves more disorder than a real glass has, and the composition may really crystallise or unmix.", "caution": "Some of these results are doubtful; see the notes after them.", "cell": "Number 1 of 6. One cell's values scatter about the glass's.", "atoms_in_the_cell": {"B": 27, "O": 63, "Si": 6, "Y": 7}, "structure": {"method": "A learned potential's quench, last relaxed in r²SCAN+rVV10 by our DFT code.", "cubic_cell_side_angstrom": 10.769, "positions_angstrom": {"B": [[2.85, 9.68, 5.31], [4.18, 4.12, 4.57], [7.28, 3.81, 5.51], [10.11, 6.9, 9.59], [10.26, 4.5, 9.28], [9.78, 4.15, 2.73], [3.44, 1.82, 8.09], [9.34, 8.17, 4.96], [10.11, 10.03, 1.8], [7.61, 5.03, 1.7], [5.17, 10.3, 6.09], [5.09, 0.86, 9.61], [6.78, 7.39, 10.17], [2.8, 3.7, 9.43], [1.68, 8.46, 7.09], [10.48, 7.07, 7.01], [9.79, 1.4, 6.26], [3.6, 8.97, 1.39], [0.06, 3.17, 7.37], [1.68, 10.58, 0.76], [8.93, 8.52, 0.3], [6.59, 7.54, 5.62], [5.47, 10.21, 2.49], [5.94, 4.59, 7.6], [2.48, 2.28, 0.78], [4.27, 7.53, 10.4], [1.02, 2.41, 5.32]], "O": [[5.17, 9.42, 7.15], [2.4, 0.97, 7.92], [9.82, 7.41, 8.31], [1.19, 7.15, 7.16], [10.75, 5.7, 9.62], [8.87, 0.41, 6.34], [1.66, 1.23, 1.22], [10.13, 5.79, 6.42], [4.03, 7.92, 9.05], [5.44, 1.7, 10.54], [3.51, 4.83, 5.38], [7.97, 0.58, 8.78], [4.94, 3.45, 3.82], [3.26, 3.19, 8.15], [6.73, 9.99, 2.9], [9.84, 7.48, 10.75], [2.83, 5.02, 9.52], [6.79, 5.77, 2.37], [2.35, 2.71, 10.26], [1.0, 3.29, 6.4], [10.19, 4.5, 4.0], [7.89, 4.98, 5.22], [1.13, 9.43, 7.87], [7.56, 8.03, 0.45], [6.65, 8.38, 9.02], [2.07, 10.46, 10.16], [0.41, 9.97, 1.04], [4.93, 0.68, 2.58], [5.48, 7.05, 10.73], [8.63, 9.16, 4.45], [10.74, 1.46, 5.3], [10.19, 2.95, 2.22], [9.74, 0.38, 2.58], [1.93, 10.05, 4.46], [9.65, 2.47, 7.17], [5.01, 10.27, 9.7], [2.73, 8.67, 6.26], [3.38, 2.75, 1.66], [8.99, 4.06, 9.51], [10.64, 0.6, 8.93], [8.97, 4.96, 1.98], [9.25, 6.96, 4.24], [7.72, 1.97, 2.4], [4.83, 9.06, 2.01], [4.09, 10.38, 5.26], [6.21, 3.83, 6.44], [7.12, 4.21, 0.6], [9.17, 9.04, 1.67], [7.7, 2.57, 5.21], [5.96, 7.58, 4.54], [4.76, 1.37, 8.25], [5.13, 5.61, 7.66], [9.05, 9.58, 10.03], [2.01, 2.42, 4.46], [6.27, 0.29, 5.88], [7.49, 6.23, 9.66], [10.01, 8.22, 6.16], [2.71, 9.96, 1.63], [3.33, 7.93, 0.55], [6.59, 3.93, 8.69], [0.36, 3.72, 8.57], [7.38, 7.6, 6.6], [9.22, 1.42, 0.23]], "Si": [[9.41, 5.52, 5.0], [7.52, 4.66, 9.84], [1.38, 10.76, 8.77], [9.2, 1.75, 1.8], [9.24, 0.41, 9.76], [5.19, 9.0, 8.69]], "Y": [[5.58, 2.65, 1.73], [7.37, 7.88, 2.73], [2.82, 0.9, 3.23], [3.0, 5.54, 7.42], [7.07, 1.82, 7.3], [8.46, 9.16, 7.73], [7.9, 0.48, 4.22]]}}, "density": {"method": "The volume that VASP's r²SCAN+rVV10 gave after the learned potential's quench.", "known_error": "It was 4% from the measured density (root mean square) in 45 oxide glasses and dense films.", "g_per_cm3": 2.78}, "thermal_conductivity": {"method": "Calculated by the harmonic theory of Allen and Feldman, in r²SCAN+rVV10 without spin, by our plane-wave PAW DFT code. That relaxed the cell's atoms again at its volume, to 0.003 eV/Å, and found its force constants by perturbation theory, at 500 eV and Γ. They were interpolated to 4×4×4 wavevectors, with the long-ranged forces of the Born charges. A mode's diffusivity sums its couplings to the others by the heat flux, and we gave that sum's delta function a Gaussian's standard deviation of 1.7 meV, which is four spacings of the lower half of the modes. The modes have Bose–Einstein statistics, and the structure is frozen at every temperature. Anharmonicity, the long free paths of sound waves, any electrons' heat and a film's interfaces are left out.", "known_error": "It usually reads low, and it failed its check on films. For about 55 bulk oxide glasses at room temperature, it gave a median 0.8 of the measured value, and 0.65 to 1.1 for eight in ten. About a quarter of those were measured as diffusivities, which we multiplied by our own heat capacities. For 19 oxide and nitride films the median was 0.8 too, but that range was 0.5 to 1.6, and it predicted the changes between one laboratory's films no better than assuming none. In–Zn and In–Ga–Zn oxides read 0.45 to 0.75, and no oxide of Hf or Zr could be checked. Other temperatures are nearly unchecked, and the cold values can be much lower still, as Si₃N₄'s was at 100 K.", "cautions": ["Some of these results are doubtful; see the notes after them."], "at_300_k_w_per_m_k": 0.597, "along_x_y_and_z_at_300_k_w_per_m_k": [0.547, 0.582, 0.662], "by_temperature_w_per_m_k": {"100 K": 0.333, "150 K": 0.433, "200 K": 0.503, "250 K": 0.555, "300 K": 0.597, "400 K": 0.66, "500 K": 0.705, "600 K": 0.737}, "notes_on_the_results": {"cautions": ["In this cell, some interpolated modes away from Γ are imaginary, and are left out."]}}, "dielectric_response": {"method": "Perturbation theory in r²SCAN+rVV10 by our DFT code, on a shifted 2×2×2 mesh, with the ions' part from the harmonic modes at Γ. One soft mode can dominate that part in a cell.", "known_error": "These weren't themselves checked against measurements. In 356 oxide cells both constants were a median 2% above those of a method in VASP, whose static constant erred by about 25% against measured oxides. That one was 1.6 to 1.8 times too high for five of nine films with much La or Zr, and only 0.4 to 0.6 of the four highest measured constants, those of Nb₂O₅, SrTa₂O₆, LaLuO₃ and a bismuth borate.", "electronic_dielectric_constant": 2.56, "static_dielectric_constant": 7.05, "mean_born_charges_e": {"B": 2.23, "O": -1.67, "Si": 3.27, "Y": 3.66}}, "notes_on_the_results": {"caution": ["In this cell, as last relaxed in r²SCAN+rVV10 by our DFT code, boron has only two neighbours within 2 Å at 2 of 27 sites. The learned potential's fast quench often leaves such atoms, which a real glass needn't have. In r²SCAN+rVV10, cells with them typically have a harmonic mode at 1,800 to 2,100 cm⁻¹, which cells without them lack."]}, "run_times": ["r²SCAN+rVV10 relaxation, perturbation theory with a field and Allen–Feldman sums in our DFT code (103 atoms): 390 s on 16 vCPUs (AMD EPYC)."]}